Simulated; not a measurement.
{"formula": "C20H14ClFeNO2", "space_group": "P-1", "property": "Mössbauer parameters", "of": {"nucleus": "57Fe"}, "method": {"name": "r²SCAN+rVV10", "program": "dft", "known_error": "In our tests its isomer shifts missed 37 measured ones by 0.07 mm/s on average, and its splittings were typically a quarter off, but far more in FeSi, FeP and FeSe and where d orbitals are nearly degenerate."}, "notes": ["The parameters are for atoms at rest. Velocities are for the γ ray of 14.41 keV. The splitting has the sign of eQVzz, for the excited level's tabulated quadrupole moment Q of +160 mb (Stone, IAEA, INDC(NDS)-0833, 2021).", "The isomer shift is against α-iron, at room temperature, from the density at the nucleus by a straight line that is fitted to the measured shifts of 37 sites."], "caution": "The crystal's structure or ground state is in some doubt; see the notes after the results.", "values": {"sites": {"Fe": {"isomer_shift_mm_per_s": 0.41, "quadrupole_splitting_mm_per_s": 1.79, "Vzz_1e21_V_per_m2": 10.6, "asymmetry": 0.23, "Vzz_axis": "at 36° to its shortest bond (to C)"}}}, "structure": {"cell": {"a": 6.036, "b": 10.41, "c": 12.904, "alpha": 73.72, "beta": 83.47, "gamma": 82.16}, "sites": [["N", "2i", 0.1884, 0.0222, 0.2494], ["H", "2i", 0.0577, 0.6096, 0.7398], ["H", "2i", 0.111, 0.6559, 0.1012], ["H", "2i", 0.1199, 0.3471, 0.0644], ["H", "2i", 0.1614, 0.2177, 0.7684], ["H", "2i", 0.2141, 0.9715, 0.6449], ["H", "2i", 0.1639, 0.9336, 0.0219], ["H", "2i", 0.2433, 0.6409, 0.9103], ["H", "2i", 0.2462, 0.5707, 0.2671], ["H", "2i", 0.3414, 0.8464, 0.507], ["H", "2i", 0.3042, 0.2969, 0.4553], ["H", "2i", 0.3315, 0.4737, 0.0918], ["H", "2i", 0.3736, 0.4793, 0.6289], ["H", "2i", 0.4308, 0.1746, 0.3153], ["H", "2i", 0.4664, 0.7821, 0.9602], ["Fe", "2i", 0.3415, 0.3941, 0.855], ["C", "2i", 0.0254, 0.7678, 0.5197], ["C", "2i", 0.0599, 0.301, 0.9115], ["C", "2i", 0.1025, 0.9111, 0.6241], ["C", "2i", 0.068, 0.0257, 0.1607], ["C", "2i", 0.1157, 0.094, 0.3273], ["C", "2i", 0.1742, 0.8411, 0.5473], ["C", "2i", 0.1826, 0.3027, 0.9991], ["C", "2i", 0.2014, 0.2334, 0.8429], ["C", "2i", 0.1924, 0.238, 0.4328], ["C", "2i", 0.2293, 0.5773, 0.7595], ["C", "2i", 0.2089, 0.9439, 0.0977], ["C", "2i", 0.2628, 0.1691, 0.3549], ["C", "2i", 0.3266, 0.5927, 0.8503], ["C", "2i", 0.4011, 0.2356, 0.986], ["C", "2i", 0.3966, 0.5088, 0.7006], ["C", "2i", 0.4127, 0.1891, 0.8901], ["C", "2i", 0.3904, 0.9389, 0.2471], ["C", "2i", 0.4027, 0.5177, 0.2446], ["C", "2i", 0.3988, 0.8907, 0.147], ["C", "2i", 0.4463, 0.4665, 0.152], ["O", "2i", 0.1156, 0.9121, 0.8566], ["O", "2i", 0.4734, 0.0877, 0.686], ["Cl", "2i", 0.1156, 0.6796, 0.4234]], "relaxed_in": "r²SCAN+rVV10", "starting_structure": "a measured one from the Crystallography Open Database"}, "ground_state": {"method": "r²SCAN+rVV10", "program": "dft", "energy_above_hull_meV_per_atom": 272, "magnetic_order": "none"}, "notes_on_the_results": {"notes": ["By Löwdin's projections, Fe's d orbitals hold 6.87 electrons, and dxy + dx²−y² − (dxz + dyz)/2 − dz² is +0.59, with z along the axis of Vzz. These counts move charge from anions to cations, so they compare only between sites with like neighbours, and to about 0.03 electron. A positive imbalance makes Vzz more positive, but uneven p orbitals, which aren't counted, often outweigh it.", "The remaining notes are on the crystal's structure and ground state.", "In our tests on crystals of molecules, so narrow a gap in r²SCAN+rVV10 was typically 40 to 50% narrower than HSE06's."]}, "run_times": {"this_property": ["r²SCAN+rVV10 single point with electric field gradients (78 atoms, 64 k-points): 25 s on 16 vCPUs (AMD EPYC).", "r²SCAN+rVV10 single point (78 atoms, 64 k-points): 1.7 min on 16 vCPUs (Intel Xeon).", "Together these used 33 vCPU-minutes."]}}